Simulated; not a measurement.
{"formula": "Ca5Rh2Ag2", "space_group": "Cmce", "property": "Bader charges", "method": {"name": "r²SCAN, with Bader's analysis of the density", "program": "our DFT code", "known_error": "In our tests on over 100 crystals, our DFT code's and VASP's mean charges of an element differed by 0.01 e in the median, and by about 0.3 e at most, in perchlorates, where our DFT code's match a calculation with all the electrons."}, "notes": ["Sites are numbered by element in the order of the structure's list, and are given only where an element's atoms differ by 0.05 e or more.", "A Bader charge is not an oxidation state: in a salt it's usually smaller, and in an alloy it also counts how the atoms share the space.", "Our own script averages the atoms' charges, and gives any maximum of the density on a bond between two like atoms of a non-metal or metalloid to those atoms.", "Electrons between the atoms, as in an electride, count as an atom's unless the density has a maximum there."], "values": {"mean_charges_e": {"Ca": 1.29, "Rh": -1.93, "Ag": -1.3}, "charges_of_unlike_sites_e": {"Ca1": 1.23, "Ca2": 1.3}, "mean_basin_volumes_Å3": {"Ca": 15.3, "Rh": 35.7, "Ag": 40.5}}, "structure": {"cell": {"a": 15.667, "b": 7.663, "c": 7.63}, "sites": [["Ca", "4a", 0, 0, 0], ["Ca", "16g", 0.126, 0.1745, 0.328], ["Rh", "8f", 0, 0.121, 0.6196], ["Ag", "8d", 0.2134, 0, 0]], "relaxed_in": "r²SCAN", "starting_structure": "a calculated one from the Alexandria database"}, "ground_state": {"method": "r²SCAN", "program": "our DFT code", "energy_above_hull_meV_per_atom": 60, "magnetic_order": "none"}, "run_times": {"this_property": ["Our DFT code, r²SCAN single point with Bader charges (18 atoms, 200 k-points): 24 s on 16 vCPUs (AMD EPYC)."]}}